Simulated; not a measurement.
{"formula": "Mg4As3", "space_group": "I-43d", "property": "electric field gradients and quadrupole couplings", "method": {"name": "r²SCAN", "program": "dft", "known_error": "In our tests on 74 crystals, 83 quadrupole couplings of various elements lay typically 10% from the measured ones, and within 25% four times in five, though small ones can be far off."}, "notes": ["The gradients are for atoms at rest. Vzz is the tensor's principal value of largest size. A coupling is the size of eQVzz/h, for the isotope's tabulated quadrupole moment Q (Stone, IAEA, INDC(NDS)-0833, 2021)."], "values": {"sites": {"Mg": {"Vzz_1e21_V_per_m2": 0.0}, "As": {"Vzz_1e21_V_per_m2": 2.89, "asymmetry": 0.0, "Vzz_axis": "along ⟨100⟩", "isotope": "75As", "quadrupole_coupling_size_MHz": 21.7, "highest_NQR_line_MHz": 10.9}}}, "structure": {"cell": {"a": 8.154}, "sites": [["Mg", "16c", 0.0766, 0.0766, 0.0766], ["As", "12a", 0.375, 0, 0.25]], "relaxed_in": "r²SCAN", "starting_structure": "a guess, made by putting other elements into another crystal's structure, and relaxing or resizing it with learned potentials"}, "ground_state": {"method": "r²SCAN", "program": "dft", "energy_above_hull_meV_per_atom": 176, "magnetic_order": "none"}, "notes_on_the_results": {"notes": ["Among the atoms of As, Vzz lies along 3 different directions.", "By Löwdin's projections, As's p orbital along the axis of Vzz holds 1.57 electrons, and the two across it 1.60 each on average. These counts move charge from anions to cations, so they compare only between sites with like neighbours, and to about 0.03 electron. In our tests an imbalance of under 0.2 electron followed the gradient poorly.", "At Mg, Vzz is under 0.005 in size, and is counted as zero."]}, "run_times": {"this_property": ["r²SCAN single point with electric field gradients, 2 runs (14 atoms): 10 s (7×7×7 k-mesh) and 16 s (9×9×9 k-mesh) on 4 vCPUs (AMD EPYC).", "r²SCAN single point (14 atoms, 7×7×7 k-mesh): 16 s on 4 vCPUs (AMD EPYC).", "Together these used 2.8 vCPU-minutes."]}}